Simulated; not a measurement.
{"formula": "Tl3Ce2NpS6", "space_group": "C2/m", "property": "Bader charges", "method": {"name": "r²SCAN+rVV10, with Bader's analysis of the density", "program": "our DFT code", "known_error": "In our tests on over 100 crystals, our DFT code's and VASP's mean charges of an element differed by 0.01 e in the median, and by about 0.3 e at most, in perchlorates, where our DFT code's match a calculation with all the electrons."}, "notes": ["A Bader charge is not an oxidation state: in a salt it's usually smaller, and in an alloy it also counts how the atoms share the space.", "Our own script averages the atoms' charges, and gives any maximum of the density on a bond between two like atoms of a non-metal or metalloid to those atoms.", "The values leave out spin–orbit coupling.", "The remaining notes are on the crystal's structure and ground state.", "r²SCAN leaves the 4f electron of trivalent Ce at the Fermi level, which can make an insulator a metal. A partly filled 4f shell has several states in r²SCAN, and a calculation can end in one that is up to 0.1 eV per atom above the lowest.", "A partly filled 5f shell has several states in r²SCAN, and a calculation can end in one that is up to 0.1 eV per atom above the lowest, with another gap and another ranking of the magnetic orders.", "The ground state's moments on neptunium are the spins alone, without the orbital moments that spin–orbit coupling brings. The real moments on neptunium, and their order, may be quite different, or they may vanish.", "r²SCAN puts the filled 5f levels of neptunium too high and the empty ones too low, so the real gap may be much wider than r²SCAN's.", "With spin–orbit coupling a gap in r²SCAN+rVV10 is usually too narrow, so it needn't be nearer the real one than the gap without.", "r²SCAN+rVV10 can choose the wrong magnetic order, or give one to a crystal that really has none."], "caution": "The crystal's structure or ground state is in some doubt; see the notes after the results.", "values": {"mean_charges_e": {"Tl": 0.59, "Ce": 1.85, "Np": 1.89, "S": -1.23}, "mean_basin_volumes_Å3": {"Tl": 30.8, "Ce": 20.5, "Np": 21.1, "S": 29.8}}, "structure": {"cell": {"a": 7.224, "b": 12.511, "c": 7.762, "beta": 108.07}, "sites": [["Tl", "2a", 0, 0, 0], ["Tl", "4g", 0, 0.3327, 0], ["Ce", "4h", 0, 0.1666, 0.5], ["Np", "2d", 0, 0.5, 0.5], ["S", "4i", 0.2402, 0, 0.7062], ["S", "8j", 0.2325, 0.3357, 0.7046]], "relaxed_in": "r²SCAN+rVV10", "starting_structure": "a calculated one from the Alexandria database"}, "ground_state": {"method": "r²SCAN+rVV10", "program": "our DFT code", "energy_above_hull_meV_per_atom": 2, "magnetic_order": "ferromagnetic", "kind_of_order_is_decided_in_this_method": false}, "notes_on_the_results": {"notes": ["The remaining notes are on the crystal's structure and ground state.", "One compound that might be among its lowest competing phases, CeNpS₃ (from Alexandria, space group Pnma, with 20 atoms in its primitive cell), went uncalculated, so the energy above the hull may be too low.", "The magnetic order is undecided, since the lowest states are too close to rank with confidence."]}, "run_times": {"this_property": ["Our DFT code, r²SCAN+rVV10 single point with Bader charges (12 atoms, 120 k-points, spin-polarised): 1.7 min on 16 vCPUs (Intel Xeon)."]}}